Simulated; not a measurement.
{"formula": "HfRh", "space_group": "Pm-3m", "property": "relaxed structure and ground state", "method": {"name": "BLYP", "program": "dft", "in_general": "The crystal is relaxed with density functional theory in a plane-wave PAW code, using BLYP, a GGA functional, with spin. DFT starts from a learned potential's guess (PET-MAD or PET-OMat) where that lies near the starting structure, and from the starting structure too where the guess goes far. A few collinear magnetic orders are tried wherever a moment survives, and the relaxation keeps the starting symmetry unless such an order lowers it. All this is at 0 K, for perfectly ordered crystals, without zero-point energy, spin–orbit coupling, a Hubbard U or long-range dispersion forces."}, "structure": {"cell": {"a": 3.315}, "sites": [["Hf", "1a", 0, 0, 0], ["Rh", "1b", 0.5, 0.5, 0.5]], "relaxed_in": "BLYP", "starting_structure": "a measured one from the Crystallography Open Database", "before_relaxation": {"space_group": "Pm-3m", "cell": {"a": 3.227}, "sites": [["Hf", "1a", 0, 0, 0], ["Rh", "1b", 0.5, 0.5, 0.5]]}}, "values": {"volume_Å3_per_atom": 18.22, "density_g_per_cm3": 12.82, "formation_energy_eV_per_atom": -0.861, "band_gap_eV": 0.0, "magnetic_order": "none"}, "measured": ["Measured at an unlisted temperature: a = 3.227 Å (Zeitschrift für Metallkunde 55, 704, 1964; COD 1522742). The relaxed volume is 8.4% larger."], "notes_on_the_results": {"notes": ["Relaxed HfRh: space group Pm-3m, 2 atoms in the primitive cell, 18.22 Å³ per atom, 12.82 g/cm³", "Neighbours: Hf has 8 Rh at 2.87 Å and 6 Hf at 3.32 Å. Rh has 8 Hf at 2.87 Å and 6 Rh at 3.32 Å.", "Formation energy: −0.861 eV per atom, from hcp Hf (space group P6_3/mmc) and fcc Rh (space group Fm-3m).", "Magnetism: no moments. No lower state came from starting with parallel or opposed spins.", "Band gap (BLYP): none, so it is a metal. The density of states at the Fermi level, averaged over about 0.1 eV, is 0.96 per eV per atom."]}, "run_times": {"this_calculation": ["BLYP single point, 13 runs: from 1 s (2 atoms, 256 k-points, spin-polarised) to 18 s (4 atoms, 1,024 k-points, spin-polarised, light settings) on 4 vCPUs (AMD EPYC), summing to 67 s.", "BLYP relaxation, 2 runs (2 atoms): 5 s (2,916 k-points, 5 steps) and 7 s (5,488 k-points, 4 steps) on 4 vCPUs (AMD EPYC).", "BLYP single point with band energies (2 atoms, 1,372 k-points, bands at 204 k-points): 2 s on 4 vCPUs (AMD EPYC).", "Together these used 5.4 vCPU-minutes."]}}